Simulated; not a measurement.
{"formula": "Na2UF8", "space_group": "I4/mmm", "property": "refractive index and optical absorption", "method": {"name": "r²SCAN by independent particles, moved to HSE06's gap, without excitons, local fields, phonons or spin–orbit coupling", "program": "dft", "known_error": "In our tests on 54 crystals with direct gaps over 1.2 eV, it missed the refractive index measured below the gap by 3% on average, while Abbe numbers were about a quarter too high, and absorption near the edge was often only half the measured."}, "notes": ["The onsets share the error of HSE06's gap. In our three tests on gaps that end in an empty f level, HSE06 without spin–orbit coupling lay 0 to 1.1 eV above the measured optical gap.", "The remaining notes are on the crystal's structure and ground state.", "In our tests against measurement, r²SCAN bound uranium's fluorides and chlorides too strongly, by 0.06 to 0.24 eV per atom, and most at its highest valences.", "Where empty 5f levels set the gap, that in r²SCAN can be far narrower than a hybrid functional's, and we haven't tested it against measurement.", "With spin–orbit coupling a gap in r²SCAN is usually too narrow, so it needn't be nearer the real one than the gap without."], "caution": "Some of these results are doubtful; see the notes after them.", "values": {"refractive_index_at_long_wavelengths": 1.6, "electronic_permittivity": 2.57, "refractive_index_at_589_nm": 1.64, "refractive_index_at_589_nm_by_polarisation": {"across c": 1.63, "along c": 1.65}, "birefringence_at_long_wavelengths": 0.018, "birefringence_at_589_nm": 0.02, "abbe_number": 25, "onset_of_direct_absorption_at_1_per_μm_eV": 4.82, "onset_above_band_gap_eV": 0.16, "onset_of_direct_absorption_at_10_per_μm_eV": 5.06, "direct_absorption_at_589_nm_per_μm": 0, "efficiency_of_an_ideal_solar_cell_0.5_μm_thick_by_direct_absorption_percent": 0.0}, "structure": {"cell": {"a": 5.497, "c": 10.466}, "sites": [["Na", "4d", 0, 0.5, 0.25], ["U", "2a", 0, 0, 0], ["F", "16m", 0.2215, 0.2215, 0.1182]], "relaxed_in": "r²SCAN", "starting_structure": "a calculated one from the Materials Project"}, "ground_state": {"method": "r²SCAN", "program": "dft", "energy_above_hull_meV_per_atom": 0, "magnetic_order": "none"}, "notes_on_the_results": {"notes": ["Every transition is moved up by 1.46 eV, which makes the least direct gap 4.67 eV, as in HSE06. That is also its band gap.", "The transition across r²SCAN's least direct gap, at Γ, is forbidden or nearly so: its Kane energy 2|p|²/m is under 0.01 eV. No transition at that point up to 3.0 eV higher has a mean Kane energy of 1 eV.", "Some polarisation reaches 1 per μm at 4.78 eV, and at 4.95 eV all of them do, a spread of 0.17 eV. By axis, it is first reached at 4.95 eV across c and 4.78 eV along c.", "Up to 12 eV, the mean ε₂, smoothed, has 6 peaks, of which the lowest in energy and the most prominent are 2.8 at 5.4 eV, 4.0 at 5.9 eV, 3.4 at 7.3 eV and 2.4 at 9.3 eV.", "With an empty 5f shell, the real absorption can begin far under HSE06's gap. UO₃'s begins about 1 eV under it (Wei et al., Chem. Sci. 16, 6744, 2025), and uranyl salts absorb from 2.5 eV (Skrodzki et al., Sci. Rep. 8, 11629, 2018), though our HSE06 gives UO₂F₂ a gap of 5.0 eV. If p, d or f levels of uranium form a band edge, spin–orbit coupling mixes them, which can brighten a weak or forbidden transition, though not one that parity forbids, and can shrink the spread between polarisations. r²SCAN misplaces the f levels of uranium, so the transitions from or to them are unreliable.", "Spin–orbit coupling, which is left out, narrows the least direct gap by 0.14 eV, and may move the onsets by as much."]}, "run_times": {"this_property": ["HSE06 single point with band energies (11 atoms, 32 k-points, bands at 2 k-points): 15 s on 16 vCPUs (AMD EPYC).", "r²SCAN single point with independent-particle optics, 2 runs (11 atoms, 5×5×5 k-mesh): 9 s (1 k-point for the optics, 31 empty bands) and 63 s (47 empty bands) on 4 vCPUs (AMD EPYC).", "Together these used 8.8 vCPU-minutes."]}}